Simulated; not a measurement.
{"property": "how strain changes a hop's barrier", "host": "zinc-blende BAs", "formula": "BAs", "defect": "an interstitial Mn", "symbol": "Mn_i", "method": "Plane-wave PAW DFT, in a supercell of 256 sites with one k-point away from Γ, Gaussian smearing of 0.01 eV and no symmetry, at 0 K and without vibrations, dispersion or spin–orbit coupling. The starts are the lowest form and the highest saddle of the lowest path for long-range travel that a search with elastic bands had found in r²SCAN, without strain and with an older build. r²SCAN relaxed the atoms to 0.005 eV/Å without strain, and to 0.01 at each strain of the series. The saddle, to twice those forces, came from a minimum-mode search that tested its curvature and order once but not its ends, and was mostly followed by relaxations across that mode and our own Newton steps along it. HSE06 and PBEsol each moved the atoms again, without strain. Each method has its own lattice and elastic constants, and its cutoff's middle is 570 eV in r²SCAN, 390 eV in HSE06 and 390 eV in PBEsol. Each relaxed cell was searched for lower electronic states, with an open shell's net spin held. A strained one starts from the unstrained structure and magnetic order, so another form may come lower under strain. Dipoles come from the stress less the perfect supercell's, averaged over the defect's own symmetry. Charged formation energies have Kumagai and Oba's correction, with r²SCAN's static permittivity and its slope in the strain. Their dipoles take the band edge's own slope, in place of the program's estimated offset. A barrier is a plain difference of energies.", "known_error": "This kind missed its check against measurements. The main methods missed five measured migration volumes, all small, by 93% of their mean size on average. Only one was in a host with a gap, germanium, where r²SCAN has the right sign but over twice the size. No saddle's anisotropy was checked. A migration volume can depend on the supercell's size, mostly in oxides and Ge. In r²SCAN a larger supercell changed 13 of 77 migration volumes by over 10% and 0.5 Å³, with a median of 19% among those. Ten of them were among the 32 in oxides, and two among the five in Ge.", "definitions": "Strain and stress are positive in tension. The conventional cell's a lies along x and its b in the plane of x and y, and tensors are listed as xx, yy, zz, yz, xz and xy. The elastic dipole is minus the formation energy's slope in the strain, with the atoms' chemical potentials fixed. The relaxation volume is that energy's slope in the pressure, where 1 Å³ is 6.24 meV/GPa. It's the crystal's change of volume at a fixed number of sites. An atom's listed neighbours are only its nearest, and may leave out bonds that are over about a tenth longer. A charged defect's values depend on where its electrons go, and have the Fermi level tied to the valence band's top unless they name the conduction band. Where a strain splits either edge, dipoles and slopes take its mean. The barrier is the saddle's energy over the lowest form's, which needn't lie beside it, and leaves out the defect's formation. The migration dipole is the saddle's less the mean over the lowest form's orientations, and a positive migration volume means that pressure raises the barrier. Under biaxial strain the crystal is a film on the named plane with a free face, and under uniaxial stress a bar along the named direction with free sides, both by linear elasticity. Slopes are for the printed orientation under each equivalent plane or direction. The series takes at each sign the one that lowers the energy most, as if the defect could turn, and does so for the form and the saddle separately, so it gives the easiest copy of this hop, which needn't be enough for long-range travel. The barrier's slopes hold only while a strain splits the lowest form's orientations by less than kT.", "notes": ["This charge needn't be the stable one at a given Fermi level."], "host_crystal": {"space_group": "F-43m", "a_b_c_Å": {"r²SCAN": [4.784, 4.784, 4.784], "HSE06": [4.771, 4.771, 4.771], "PBEsol": [4.768, 4.768, 4.768]}, "volume_per_atom_Å3": {"r²SCAN": 13.69, "HSE06": 13.58, "PBEsol": 13.55}, "bulk_modulus_GPa": {"r²SCAN": 141, "HSE06": 146, "PBEsol": 140}, "elastic_constants_in_r²SCAN_GPa": {"C11": 289, "C12": 66, "C44": 157}, "band_gap_eV": {"r²SCAN": 1.38, "HSE06": 1.82, "PBEsol": 1.08}, "gap_under_pressure_meV_per_GPa": {"r²SCAN": -7.1, "HSE06": -6.7, "PBEsol": -7.1}}, "lowest_form": {"charge": 1, "net_spin_μB": 4, "structure_in_r²SCAN": {"point_group_within_0.04_Å": "3m", "in_words": "One Mn lies between the sites, with 4 B at 2.09 to 2.15 Å and 6 As at 2.48 to 2.52 Å. The largest moments, in μB, are 2.98 on Mn.", "nearest_atoms_Å": ["Mn 0.00 0.00 0.00", "B -1.21 1.21 -1.21", "B 1.23 1.27 1.23", "B 1.23 -1.23 -1.27", "B -1.27 -1.23 1.23", "As 0.00 0.00 2.48", "As 0.00 -2.48 0.00", "As 2.48 0.00 0.00", "As 0.02 -0.02 -2.52", "As -2.52 -0.02 0.02", "As 0.02 2.52 0.02"]}, "Bader_charges_and_volumes_in_r²SCAN": "Mn +0.73 e and 9.4 Å³; the perfect host's As -0.22 e and 18.7 Å³; the perfect host's B +0.22 e and 8.7 Å³", "elastic_dipole_eV": {"r²SCAN": [11.5, 11.5, 11.5, 0.6, -0.6, 0.6], "HSE06": [12.4, 12.4, 12.4, 0.8, -0.8, 0.8], "PBEsol": [9.8, 9.8, 9.8, 0.2, -0.2, 0.2]}, "relaxation_volume_Å3": {"r²SCAN": 13.1, "HSE06": 13.6, "PBEsol": 11.2}, "relaxation_volume_with_the_Fermi_level_at_the_conduction_band_Å3": {"r²SCAN": 11.9, "HSE06": 12.6, "PBEsol": 10.1}}, "saddle": {"charge": 1, "net_spin_μB": 4, "structure_in_r²SCAN": {"point_group_within_0.04_Å": "1", "in_words": "One Mn lies between the sites, with 1 B at 2.00 Å, 3 As at 2.19 to 2.32 Å, 2 B at 2.25 to 2.26 Å and 1 As at 2.79 Å. The host's other largest moves are As by 0.41 Å and As by 0.35 Å. The largest moments, in μB, are 3.20 on Mn and 0.10 on As.", "nearest_atoms_Å": ["Mn 0.00 0.00 0.00", "B -0.20 -0.50 1.93", "As -1.83 1.08 0.55", "As 1.08 -1.85 0.67", "B -0.39 2.13 -0.64", "B 2.14 -0.44 -0.58", "As 0.91 0.89 -1.94", "As -1.50 -1.54 -1.77"]}, "Bader_charges_and_volumes_in_r²SCAN": "Mn +0.74 e and 10.1 Å³", "elastic_dipole_eV": {"r²SCAN": [16.8, 16.6, 16.1, -4.2, 1.2, -7.9], "HSE06": [17.3, 17.5, 16.5, -4.6, 1.1, -8.5], "PBEsol": [15.3, 14.6, 15.2, -4.0, 0.6, -6.2]}, "relaxation_volume_Å3": {"r²SCAN": 18.8, "HSE06": 18.8, "PBEsol": 17.1}, "relaxation_volume_with_the_Fermi_level_at_the_conduction_band_Å3": {"r²SCAN": 17.7, "HSE06": 17.8, "PBEsol": 16.0}}, "hop": {"largest_moves_between_its_ends": "Mn by (-1.2, -1.2, -0.8) Å", "barrier_eV": {"r²SCAN": 1.56, "HSE06": 1.56, "PBEsol": 1.72}, "migration_dipole_eV": {"r²SCAN": [5.3, 5.2, 4.7, -4.2, 1.2, -7.9], "HSE06": [5.0, 5.1, 4.1, -4.6, 1.1, -8.5], "PBEsol": [5.5, 4.8, 5.3, -4.0, 0.6, -6.2]}, "migration_volume_Å3": {"r²SCAN": 5.8, "HSE06": 5.2, "PBEsol": 5.9}, "slopes_of_the_barrier": {"meV_per_%_of_biaxial_strain": {"(0 0 1)": {"r²SCAN": -83, "HSE06": -81, "PBEsol": -75}, "(0 1 0)": {"r²SCAN": -76, "HSE06": -66, "PBEsol": -83}, "(1 0 0)": {"r²SCAN": -74, "HSE06": -69, "PBEsol": -73}}, "meV_per_%_of_strain_under_uniaxial_stress": {"[1 1 0]": {"r²SCAN": 39, "HSE06": 46, "PBEsol": 27}, "[1 -1 0]": {"r²SCAN": -121, "HSE06": -126, "PBEsol": -100}, "[1 0 -1]": {"r²SCAN": -25, "HSE06": -21, "PBEsol": -34}, "[0 1 1]": {"r²SCAN": 7, "HSE06": 13, "PBEsol": 5}, "[0 1 -1]": {"r²SCAN": -80, "HSE06": -81, "PBEsol": -76}, "[1 0 1]": {"r²SCAN": -49, "HSE06": -44, "PBEsol": -47}}}, "classical_rates_with_an_assumed_prefactor_of_1e13_per_s": {"at_400_°C": {"log10_of_hops_per_s": {"r²SCAN": 1.4, "HSE06": 1.3, "PBEsol": 0.1}, "factor_at_1_GPa_of_pressure": {"r²SCAN": 0.54, "HSE06": 0.57, "PBEsol": 0.53}, "range_of_the_methods_in_decades": 1.2}}}, "agreement_of_the_methods": "Each of the defect's volumes and slopes has 3 methods. Of the 14 that aren't close to zero, they agree on every sign, and their range is a median 15% of the largest size.", "series_in_r²SCAN": {"hydrostatic_pressure": {"volume_change_%": [-1.5, 0.0, 1.5], "pressure_GPa": [2.18, 0.0, -2.04], "lowest_form": {"mean_distance_from_Mn_to_its_4_nearest_B_Å": [2.127, 2.136, 2.147]}, "saddle": {"mean_distance_from_Mn_to_its_1_nearest_B_Å": [1.999, 2.004, 2.009]}, "barrier_eV": [1.633, 1.556, 1.481]}, "biaxial_strain_on_(0 0 1)_unless_another_is_named": {"strain_%": [-2.0, -1.0, 0.0, 1.0, 2.0], "stress_GPa": [-7.02, -3.38, 0.0, 3.12, 6.01], "volume_change_per_unit_strain": 1.54, "lowest_form": {"mean_distance_from_Mn_to_its_4_nearest_B_Å": [2.117, 2.127, 2.136, 2.147, 2.157]}, "saddle": {"plane": ["(1 0 0)", "(1 0 0)", null, "(0 0 1)", "(0 0 1)"], "mean_distance_from_Mn_to_its_1_nearest_B_Å": [1.988, 1.995, 2.004, 2.003, 2.003]}, "barrier_eV": [1.713, 1.633, 1.556, 1.476, 1.402]}, "uniaxial_stress_along_[1 1 0]_unless_another_is_named": {"strain_%": [-1.0, 0.0, 1.0], "stress_GPa": [-3.29, 0.0, 3.1], "volume_change_per_unit_strain": 0.76, "lowest_form": {"direction": ["[1 -1 0]", null, "[1 1 0]"], "mean_distance_from_Mn_to_its_4_nearest_B_Å": [2.133, 2.136, 2.143]}, "saddle": {"direction": ["[1 1 0]", null, "[1 -1 0]"], "mean_distance_from_Mn_to_its_1_nearest_B_Å": [2.001, 2.004, 1.999]}, "barrier_eV": [1.525, 1.556, 1.444]}}, "run_times": ["r²SCAN relaxation and search for lower states of the perfect supercell, in the DFT code (256 atoms): 246 s on 32 vCPUs (AMD EPYC).", "r²SCAN relaxation and search for lower states, in the DFT code (257 atoms): 557 s on 32 vCPUs (AMD EPYC 9755).", "r²SCAN relaxations and searches for lower states under strain of the perfect supercell, in the DFT code, 5 runs (256 atoms): 313 to 777 s each on 32 vCPUs (AMD EPYC).", "r²SCAN relaxations and searches for lower states under strain, in the DFT code (257 atoms): 5,541 s on 32 vCPUs (AMD EPYC 9755).", "r²SCAN saddle search and search for lower states, in the DFT code (257 atoms): 2,771 s on 32 vCPUs (AMD EPYC 9755).", "r²SCAN saddle searches and searches for lower states under strain, in the DFT code (257 atoms): 4,802 s on 32 vCPUs (Intel Xeon 6975P-C).", "HSE06 relaxation and search for lower states of the perfect supercell, in the DFT code (256 atoms): 41 s on one H200.", "HSE06 relaxation and search for lower states, in the DFT code (257 atoms): 85 s on one H100.", "HSE06 saddle search and search for lower states, in the DFT code (257 atoms): 70 s on one H100.", "PBEsol relaxation and search for lower states of the perfect supercell, in the DFT code (256 atoms): 328 s on 16 vCPUs (AMD EPYC 9755).", "PBEsol relaxation and search for lower states, in the DFT code (257 atoms): 462 s on 16 vCPUs (Intel Xeon 6975P-C).", "PBEsol saddle search and search for lower states, in the DFT code (257 atoms): 3,039 s on 16 vCPUs (Intel Xeon 6975P-C)."]}